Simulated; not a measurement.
{"formula": "C5H9GdN2O8", "space_group": "C222_1", "property": "magnetic ground state among collinear orders", "method": {"name": "r²SCAN+rVV10", "program": "dft", "known_error": "On compounds whose moments are Gd's in our tests, it told rightly whether a magnet has a net moment or is an antiferromagnet in 74 of 88, and gave a net moment to 14 of the 68 antiferromagnets. Its competing phases and elements may have used one too. Put on one zero, their energies agreed within 0.13 meV per atom in nine of ten, but about one magnetic run in fifty ended in another state."}, "notes": ["The moments are spins alone, and a site's is that within a sphere whose radius is about 0.4 of its atom's shortest bond.", "The gap in r²SCAN+rVV10 is typically 20 to 30% too narrow, by our tests."], "caution": "Some of these results are doubtful; see the notes after them.", "values": {"magnetic_order": "antiferromagnetic", "kind_of_order_is_decided_in_this_method": false, "net_moment_μB_per_formula_unit": 0.0, "site_moments_μB": {"Gd": [6.87, -6.87]}, "list_of_orders": [{"order": "the ground state's order (spins opposed in none of the Gd–Gd pairs at 6.67 Å, all at 6.69 Å and all at 6.80 Å)", "energy_meV_per_magnetic_atom": -0.2}, {"order": "spins opposed in none of the Gd–Gd pairs at 6.67 Å, all at 6.69 Å and none at 6.80 Å", "energy_meV_per_magnetic_atom": -0.1}, {"order": "spins opposed in all of the Gd–Gd pairs at 6.67 Å, half at 6.69 Å and all at 6.80 Å", "energy_meV_per_magnetic_atom": -0.1}, {"order": "spins opposed in all of the Gd–Gd pairs at 6.67 Å, half at 6.69 Å and half at 6.80 Å", "energy_meV_per_magnetic_atom": -0.1}, {"order": "parallel spins", "energy_meV_per_magnetic_atom": 0}]}, "structure": {"cell": {"a": 6.665, "b": 18.621, "c": 8.437}, "sites": [["N", "8c", 0.1391, 0.0605, 0.1672], ["H", "4a", 0.7402, 0, 0], ["H", "4b", 0, 0.1516, 0.25], ["H", "4b", 0, 0.8151, 0.25], ["H", "8c", 0.1572, 0.0061, 0.1726], ["H", "8c", 0.1863, 0.2114, 0.4556], ["H", "8c", 0.2352, 0.0909, 0.1013], ["Gd", "4b", 0, 0.3569, 0.25], ["C", "4a", 0.5745, 0, 0], ["C", "4b", 0, 0.0931, 0.25], ["C", "4b", 0, 0.8743, 0.25], ["C", "8c", 0.2264, 0.2574, 0.5321], ["O", "8c", 0.0155, 0.4498, 0.4317], ["O", "8c", 0.1637, 0.0942, 0.7249], ["O", "8c", 0.1764, 0.3188, 0.4859], ["O", "8c", 0.1808, 0.2551, 0.1585]], "relaxed_in": "r²SCAN+rVV10", "starting_structure": "a measured one from the Crystallography Open Database"}, "ground_state": {"method": "r²SCAN+rVV10", "program": "dft", "energy_above_hull_meV_per_atom": 129}, "notes_on_the_results": {"notes": ["By their coarse meshes of k-points, the list's energies can be several meV off.", "The lowest orders that were compared lie within 1 meV per magnetic atom of each other, so in this method the crystal would order only below about 10 K, if at all, unless other pairs of spins couple more strongly.", "The magnetic order is undecided, since the lowest states are too close to rank with confidence. One of them has a net moment of 7.0 μB per formula unit, and the values are for another. Spins are parallel out to 6.67 Å, and opposed in all of the Gd–Gd pairs at 6.69 Å and in all at 6.80 Å. The spins form alternating (001) layers, 4.2 Å apart. With its spins parallel, the net moment is 7.00 μB per formula unit, which counts the spin outside the spheres too.", "This is the lowest state found from eight collinear starts. The list's distances and energies, per Gd, are from rougher runs with fewer k-points, on the structure relaxed from parallel spins. With the full k-points, and relaxed only where that promised a gain, this state lies 0.2 meV per Gd below parallel spins. Relaxing this order promised next to no gain, so its structure is the one to which the parallel start relaxed. The gap depends on the order: in r²SCAN+rVV10 and on the same k-points, another state, with a net moment of 7.0 μB per formula unit, has a gap that is 0.06 eV narrower. The list leaves out further states, from −0.1 up."]}}